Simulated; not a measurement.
{"formula": "Bi2Te3", "space_group": "R-3m", "property": "relaxed structure and ground state", "method": {"name": "r²SCAN", "program": "VASP 6.6.1", "in_general": "The crystal is relaxed with density functional theory in VASP, a plane-wave PAW code, using r²SCAN, a meta-GGA functional, with spin. DFT starts from a learned potential's guess (PET-MAD or PET-OMat) where that lies near the starting structure, and from the starting structure too where the guess goes far. A few collinear magnetic orders are tried wherever a moment survives, and the relaxation keeps the starting symmetry unless such an order lowers it. All this is at 0 K, for perfectly ordered crystals, without zero-point energy, spin–orbit coupling, a Hubbard U or long-range dispersion forces. VASP gives the energies, forces and stresses, and our own optimiser moves the atoms and the cell, with the stress corrected for the finite cutoff.", "caveats": ["Spin–orbit coupling, which is left out, may narrow or close this gap. In our tests on 266 insulators with bismuth, pooled over methods from PBE and r²SCAN to hybrids and G₀W₀, it took 0.45 eV off the gap in the median, and up to 1.7."]}, "structure": {"cell": {"a": 4.415, "c": 32.854}, "sites": [["Bi", "6c", 0, 0, 0.3959], ["Te", "3a", 0, 0, 0], ["Te", "6c", 0, 0, 0.2188]], "relaxed_in": "r²SCAN", "starting_structure": "a measured one from the Crystallography Open Database", "before_relaxation": {"space_group": "R-3m", "cell": {"a": 4.395, "c": 30.44}, "sites": [["Bi", "6c", 0, 0, 0.4005], ["Te", "3a", 0, 0, 0], ["Te", "6c", 0, 0, 0.2097]]}}, "values": {"volume_Å3_per_atom": 36.97, "density_g_per_cm3": 7.19, "formation_energy_eV_per_atom": -0.268, "cohesive_energy_eV_per_atom": 2.54, "band_gap_eV": 0.97, "least_direct_gap_eV": 0.98, "magnetic_order": "none"}, "measured": ["Measured at an unlisted temperature: a = 4.395 Å and c = 30.440 Å (Feutelais et al., Materials Research Bulletin, 1993; COD 9012064). The relaxed volume is 8.9% larger. In the measured cell, the relaxed fractional coordinates put every atom within 0.28 Å of its measured place."], "notes_on_the_results": {"notes": ["Relaxed Bi₂Te₃: space group R-3m, 5 atoms in the primitive cell, 36.97 Å³ per atom, 7.19 g/cm³", "Neighbours: Bi has 6 Te (3 at 3.07 and 3 at 3.27 Å) [BiTe₆ octahedron, angles 85 to 92°]. Te1 has 6 Bi at 3.27 Å. Te2 has 3 Bi at 3.07 Å.", "The strongest bonds, judged by their lengths, form layers, and the shortest contact between those is Te–Te at 4.27 Å.", "DFT ends in this structure both from the starting structure and from a learned potential's guess.", "Formation energy: −0.268 eV per atom, from rhombohedral Bi (space group R-3m) and trigonal Te (space group P3_121).", "Cohesive energy: 2.54 eV per atom, from free atoms. The elements' own are Bi 2.27, Te 2.27. These all leave out spin–orbit coupling, which usually lowers a free atom's energy more than a bound one's, and so would probably lower the crystal's cohesive energy by up to about 0.52 eV per atom.", "Magnetism: no moments survive from a start with parallel spins.", "Band gap (r²SCAN): 0.97 eV, indirect, from a point near k = (0, 0.13, 1.25) to Γ. The least direct gap is 0.98 eV, at Γ. Spin–orbit coupling, which is left out, may narrow or close this gap. In our tests on 266 insulators with bismuth, pooled over methods from PBE and r²SCAN to hybrids and G₀W₀, it took 0.45 eV off the gap in the median, and up to 1.7. Here k is in the reciprocal axes of the conventional cell."]}, "run_times": {"this_calculation": ["VASP, r²SCAN single point, 2 runs (5 atoms, spin-polarised, light settings): 62 s (49 k-points) and 79 s (32 k-points) on 4 vCPUs (Intel Xeon).", "The learned potential PET-OMat, finite-difference Hessian to precondition DFT's relaxation, 6 runs (5 atoms): 7 to 10 s each on 4 vCPUs, summing to 53 s.", "VASP, r²SCAN relaxation, 6 runs (5 atoms): from 2.0 min (32 k-points, 3 steps) to 5.2 min (98 k-points, 5 steps) on 4 vCPUs (AMD EPYC), summing to 22 min.", "VASP, r²SCAN single point with band energies (5 atoms, 98 k-points, bands at 149 k-points): 4.9 min on 4 vCPUs (AMD EPYC).", "Together these used 2.0 vCPU-hours."]}}